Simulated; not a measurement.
{"formula": "Pt4Ag3", "space_group": "Cm", "property": "optical response and colour of a metal", "method": {"name": "r²SCAN", "program": "dft", "known_error": "In our tests on 21 metals, its reflectance near 633 nm missed the measured one by 4 percentage points in the median, but by 19 to 28 in copper, TiN and AuAl₂, and in an earlier test by 38 in VN."}, "notes": ["The spectrum is that of independent particles, without local fields or spin–orbit coupling. The free electrons' damping isn't calculated, but taken as 0.1 eV. The transitions between bands are smeared by 0.1 eV, and their lifetimes, which would smooth peaks and dips, are left out.", "A reflectance is a flat surface's at normal incidence, and the colour is that of its mirror reflection in daylight. They and ε are means over polarisations. The film is free-standing and has that mean ε, and the sunlight is AM1.5G. The sphere is far smaller than the wavelength, and a value for a range is a mean over photon energy.", "r²SCAN puts the filled d bands of Ag too high, so any transitions from them begin too low, in a true metal by some tenths of an eV.", "The lowest plasmon is taken as the first energy at which ε₁ rises through zero with an ε₂ under 2, or under 5 if that zero is sharp. The strongest peak of energy loss can lie far higher. Over 8 eV ε₁ often grazes zero, so the plasmon can be many eV wide, and another zero could have counted. Its energy hasn't been tested against measurement."], "structure": {"cell": {"a": 8.928, "b": 3.992, "c": 6.34, "beta": 98.31}, "sites": [["Pt", "2a", 0, 0, 0], ["Pt", "2a", 0.1329, 0, 0.4422], ["Pt", "2a", 0.2856, 0, 0.8631], ["Pt", "2a", 0.5712, 0, 0.7294], ["Ag", "2a", 0.425, 0, 0.2929], ["Ag", "2a", 0.7121, 0, 0.1542], ["Ag", "2a", 0.8506, 0, 0.5777]], "relaxed_in": "r²SCAN", "starting_structure": "a calculated one from the Alexandria database"}, "values": {"unscreened_plasma_energy_of_free_electrons_eV": 3.14, "least_unscreened_plasma_energy_over_polarisations_eV": 3.02, "polarisation_of_plasmon_and_onset": "none, as they are those of the mean ε", "lowest_plasmon_eV": 23.68, "interband_onset_eV": null, "reflectance_percent": {"450 nm": 61, "550 nm": 66, "633 nm": 68, "650 nm": 68}, "permittivity_at_633_nm": {"ε1": -13, "ε2": 24}, "interband_ε2": {"0.5 eV": 109, "0.75 eV": 88, "1 eV": 73, "1.25 eV": 51, "1.5 eV": 36, "2 eV": 23, "3 eV": 11, "5 eV": 4.9}, "plasmonic_quality_−ε1/ε2_at_633_nm": 0.52, "colour_CIELAB": {"L*": 85, "a*": 0, "b*": 4, "C*": 4}, "sunlight_absorbed_by_an_opaque_piece_percent": 31, "daylight_through_a_10_nm_film_percent": 20, "width_of_hyperbolic_range_eV": 0.0, "absorption_of_a_small_sphere_in_water_um2_per_um3": {"400 to 700 nm": 15, "700 to 1350 nm": 3.1}, "mean_interband_ε2_from_800_to_2500_nm": 68}, "ground_state": {"method": "r²SCAN", "program": "dft", "energy_above_hull_meV_per_atom": 84, "magnetic_order": "none"}, "notes_on_the_results": {"notes": ["The free electrons' plasma energy is 3.14 eV (3.2 along b, 3.2 at 15° from c and 3.0 at 23° from a). The mean ε₁ first rises through zero at 0.22 eV, but with an ε₂ of 255 that is too damped to count as a plasmon. The lowest zero that is sharp, or has little loss, is the plasmon at 23.68 eV.", "The mean ε₂ of the transitions between bands is already over 1 at 0.3 eV, the lowest energy that is looked at, so no onset is given. A clear window, in which it stays under 1 just above the plasmon, is looked for only where the plasmon lies under 5 eV.", "At 633 nm, depending on the polarisation, the reflectance runs from 67 to 70%, a contrast of 3 points.", "The absorption of a small sphere of it in water has no strong, clear peak between 0.5 and 5 eV, but rises to 97 μm² per μm³ by 5 eV. The sphere's plasmon needs ε₁ near −3.5 and a small ε₂.", "From 6.28 eV to 6.68 eV, ε₁ is negative for one polarisation and positive for another, and that is the widest of several such stretches. But to count as hyperbolic it has to be larger in size than ε₂ in both, and no such range is 0.05 eV wide. Within that stretch it comes nearest at 6.58 eV, where ε is −0.06 + 3.8i at 28° from c and 0.06 + 3.8i at 36° from a."]}, "run_times": {"this_property": ["r²SCAN single point with independent-particle optics (7 atoms, 576 k-points, 120 bands, k·p interpolation between the k-points): 4.9 min on 4 vCPUs (Intel Xeon)."]}}